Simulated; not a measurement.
{"formula": "GaMo3S6", "space_group": "Imm2", "property": "refractive index and optical absorption", "method": {"name": "r²SCAN by independent particles, moved to HSE06's gap, without excitons, local fields, phonons or spin–orbit coupling", "program": "dft", "known_error": "In our tests on 54 crystals with direct gaps over 1.2 eV, it missed the refractive index measured below the gap by 3% on average, while Abbe numbers were about a quarter too high, and absorption near the edge was often only half the measured."}, "notes": ["The onsets share the error of HSE06's gap. In our tests on 150 semiconductors to which it gave 1 to 4 eV, HSE06 missed the measured gap by 0.3 eV on average, and was up to about 1 eV too narrow in ionic ones.", "Coordinates of k are in the reciprocal axes of the conventional cell."], "caution": "Some of these results are doubtful; see the notes after them.", "values": {"refractive_index_at_long_wavelengths": 3.31, "electronic_permittivity": 11.0, "refractive_index_at_589_nm": 3.99, "refractive_index_at_589_nm_by_polarisation": {"along a": 3.97, "along b": 4.06, "along c": 3.94}, "birefringence_at_long_wavelengths": 0.033, "birefringence_at_589_nm": 0.12, "abbe_number": null, "onset_of_direct_absorption_at_1_per_μm_eV": 1.93, "onset_above_band_gap_eV": 0.22, "onset_of_direct_absorption_at_10_per_μm_eV": 2.45, "direct_absorption_at_589_nm_per_μm": 7.4, "efficiency_of_an_ideal_solar_cell_0.5_μm_thick_by_direct_absorption_percent": 21.9}, "structure": {"cell": {"a": 6.981, "b": 20.948, "c": 9.874}, "sites": [["Ga", "2a", 0, 0, 0], ["Ga", "2b", 0, 0.5, 0.253], ["Ga", "4d", 0, 0.1669, 0.2528], ["Mo", "4c", 0.2995, 0, 0.3609], ["Mo", "4d", 0, 0.1009, 0.6466], ["Mo", "4d", 0, 0.2342, 0.6513], ["Mo", "4d", 0, 0.4296, 0.6549], ["Mo", "8e", 0.2057, 0.1695, 0.8516], ["S", "4c", 0.2297, 0, 0.6194], ["S", "4c", 0.2507, 0, 0.1318], ["S", "4d", 0, 0.0768, 0.3878], ["S", "4d", 0, 0.0856, 0.8755], ["S", "4d", 0, 0.2568, 0.8835], ["S", "4d", 0, 0.2558, 0.3871], ["S", "4d", 0, 0.4095, 0.3883], ["S", "4d", 0, 0.4112, 0.8901], ["S", "8e", 0.2307, 0.3331, 0.6177], ["S", "8e", 0.2339, 0.332, 0.118]], "relaxed_in": "r²SCAN", "starting_structure": "a calculated one from the Materials Project"}, "ground_state": {"method": "r²SCAN", "program": "dft", "energy_above_hull_meV_per_atom": 29, "magnetic_order": "none"}, "notes_on_the_results": {"notes": ["Every transition is moved up by 0.64 eV, which makes the least direct gap 1.71 eV, as in HSE06. That is also its band gap. The calculated cell is nearly 3 copies of a smaller one, whose bands it folds together, so the least direct gap here may be an indirect gap of that smaller cell.", "The transition across r²SCAN's least direct gap, at the zone-boundary point k = (0.5, 0.5, 0) in this cell's folded zone, is forbidden or nearly so: its Kane energy 2|p|²/m is under 0.01 eV. The first transition at that point whose mean Kane energy is 1 eV or more lies 1.43 eV higher.", "The polarisations' onsets lie close together: their spread, from where one reaches 1 per μm to where all do, is 0.07 eV.", "Up to 9 eV, the mean ε₂, smoothed by 0.1 eV, has peaks of 12 at 3.1 eV, 12 at 3.9 eV and 13 at 6.3 eV.", "Light of 589 nm lies above the direct gap, so the index there is the real part of a complex one, which we haven't tested and which can change fast with the wavelength. The mean index rises by 0.4155 from 656 to 486 nm, for an Abbe number of 7.2, which doesn't count, since the crystal absorbs at or near those wavelengths.", "Sunlight (AM1.5G) offers 22.2 mA/cm² above the band gap of 1.71 eV, of which a film 500 nm thick on a mirror, with no reflection at its front, absorbs 17.0. With only the radiative loss of a perfect absorber with that gap, a film's efficiency would be 21.9%.", "The remaining notes are on the crystal's structure and ground state.", "At its size, the gap in r²SCAN is typically 20 to 40% too narrow, by our tests, and can be under half the real one."]}, "run_times": {"this_property": ["HSE06 single point with band energies (40 atoms, 16 k-points, bands at 3 k-points): 1.8 min on 32 vCPUs (Intel Xeon).", "r²SCAN single point with independent-particle optics (40 atoms, 24 k-points, 12-point k-mesh for the optics, 384 bands, k·p interpolation between the k-points): 5.8 min on 4 vCPUs (Intel Xeon).", "r²SCAN single point with independent-particle optics (40 atoms, 24 k-points, 1 k-point for the optics, 114 empty bands): 1.9 min on 16 vCPUs (Intel Xeon).", "Together these used 1.8 vCPU-hours."]}}